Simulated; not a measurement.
{"formula": "K2Zn(NH2)4", "space_group": "P-1", "property": "surface energy and band edges", "of": {"face": "(1 0 0)", "termination": "3 H (out of 4 H), with half a plane of N at 0.63 Å, N at 0.90 Å, H (out of 4 H) at 1.19 Å and Zn at 1.95 Å beneath it as cut"}, "method": {"name": "r²SCAN on a slab, with HSE06 for the band edges that are marked so", "program": "dft", "known_error": "In our tests on ten faces, ionisation energies were on average 0.4 eV off in HSE06 and 0.8 in r²SCAN, and up to 1.1 and 1.7 too low (MgO), and seven faces' affinities 0.3 and 0.4 eV off on average, and up to 0.9 and 1.2; the surface energy is untested."}, "notes": ["The band edges are the crystal's own, and leave out the face's states in the gap.", "The cut isn't flat, but goes round some atoms.", "The slab is bare and stoichiometric. A learned potential (PET-OMat) chose its cut and starting positions, from which r²SCAN relaxed it, with its middle held. A reconstruction may have been missed.", "The remaining notes are on the crystal's structure and ground state.", "The gap in r²SCAN is typically 20 to 30% too narrow, by our tests."], "values": {"surface_energy_J_per_m2": 0.18, "ionisation_energy_eV": 4.44, "electron_affinity_eV": 1.9, "ionisation_energy_hse06_eV": 5.11, "electron_affinity_hse06_eV": 1.58, "gap_at_face_eV": 2.34, "filled_surface_states_above_valence_top_eV": 0.2, "tensile_surface_stress_averaged_over_directions_N_per_m": 0.1, "outer_atoms_move_out_from_slab_middle_A": {"H": {"least": -0.25, "greatest": 0.05}}}, "structure": {"cell": {"a": 6.688, "b": 7.427, "c": 7.888, "alpha": 72.67, "beta": 84.77, "gamma": 63.98}, "sites": [["K", "2i", 0.2036, 0.0639, 0.3203], ["K", "2i", 0.2499, 0.0026, 0.8654], ["Zn", "2i", 0.2845, 0.6003, 0.2306], ["N", "2i", 0.0744, 0.7262, 0.415], ["N", "2i", 0.0986, 0.694, 0.0024], ["N", "2i", 0.4601, 0.2812, 0.3323], ["N", "2i", 0.5039, 0.7343, 0.1812], ["H", "2i", 0.0311, 0.344, 0.5549], ["H", "2i", -0.0027, 0.6196, 0.0349], ["H", "2i", 0.1784, 0.6537, 0.5262], ["H", "2i", 0.2086, 0.6141, 0.9226], ["H", "2i", 0.3886, 0.3484, 0.7098], ["H", "2i", 0.3843, 0.7308, 0.6517], ["H", "2i", 0.4115, 0.2531, 0.4604], ["H", "2i", 0.3995, 0.317, 0.9179]], "relaxed_in": "r²SCAN", "starting_structure": "a calculated one from the Materials Project", "slab": {"atoms": 90, "thickness_A": 18.0, "surface_cell": {"a": 7.43, "b": 7.89, "gamma": 72.7}}}, "ground_state": {"method": "r²SCAN", "program": "dft", "energy_above_hull_meV_per_atom": 0, "magnetic_order": "none"}, "notes_on_the_results": {"notes": ["The cut breaks 7.2 K–N (2.91 to 2.99 Å) bonds per nm², besides 3.6 K–N (3.32 Å) contacts, for the two new faces together."]}, "run_times": {"this_property": ["The learned potential PET-OMat, first guess at the structure, which DFT may not use (30 atoms): 17 s on 4 vCPUs (AMD EPYC).", "The learned potential PET-OMat, screening and relaxations of candidate slabs, 3 runs (at most 128 atoms): from 3.7 min (1 face) to 22 min (15 faces) on 16 vCPUs (AMD EPYC), summing to 31 min.", "r²SCAN relaxation in a fixed cell, 6 runs (9 k-points, cell with vacuum): from 15 s (90 atoms, 4 steps) to 67 s (60 atoms, 6 steps) on 16 vCPUs, summing to 3.4 min.", "r²SCAN single point, 12 runs: from 3 s (30 atoms, 36 k-points) to 11 s (90 atoms, 9 k-points, cell with vacuum) on 16 vCPUs (AMD EPYC), summing to 83 s.", "r²SCAN single point with band energies, 4 runs: from 3 s (30 atoms, 36 k-points, bands at 1 k-point) to 22 s (90 atoms, 9 k-points, bands at 20 k-points, cell with vacuum) on 16 vCPUs (AMD EPYC), summing to 64 s.", "r²SCAN single point with band energies (30 atoms, 3×3×3 k-mesh, bands at 1 k-point): 14 s on 4 vCPUs (Intel Xeon).", "HSE06 single point, 4 runs: from 10 s (30 atoms, 36 k-points) to 20 s (60 atoms, 4 k-points, cell with vacuum) on 16 vCPUs (AMD EPYC), summing to 66 s.", "Together these used 10 vCPU-hours.", "These runs were for 3 cuts of its faces together."]}}